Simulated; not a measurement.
{"formula": "LiZr2Cd5", "space_group": "I4/mmm", "property": "relaxed structure and formation energy", "method": {"name": "r²SCAN", "program": "dft", "known_error": "On alloys and other crystals with few anions or none in our tests, it missed measured formation enthalpies by 0.05 eV per atom and volumes by 1.5% on average. Its competing phases and elements may have used any of our builds. Put on one zero, their energies agreed within 0.13 meV per atom in nine of ten, but about one magnetic run in fifty ended in another state."}, "notes": ["A learned potential took the relaxation's first steps, and DFT finished it. No distortion of lower symmetry was looked for, except any that an order of spins or orbitals brings, so the crystal may be unstable against one.", "The hull is built from a list of measured and predicted phases of these elements, in the same method. Most of those were relaxed by a learned potential and then loosely by DFT, which in a few left the potential's cell as it was.", "In our tests the cohesive energies of 22 transition metals missed by 0.4 eV per atom on average, and a compound carries its elements' errors in proportion.", "The states at the Fermi level are averaged over about 0.1 eV.", "A label such as Cd1 counts that element's sites, in the structure's order.", "Our list of phases has no other structure of this formula, so none was compared."], "caution": "Some of these results are doubtful; see the notes after them.", "structure": {"cell": {"a": 4.435, "c": 16.609}, "sites": [["Li", "2a", 0, 0, 0], ["Zr", "4e", 0, 0, 0.2518], ["Cd", "2b", 0, 0, 0.5], ["Cd", "8g", 0, 0.5, 0.1186]], "relaxed_in": "r²SCAN", "before_relaxation": {"source": "a calculated one from the Alexandria database", "space_group": "I4/mmm", "cell": {"a": 4.471, "c": 16.753}, "sites": [["Li", "2a", 0, 0, 0], ["Zr", "4e", 0, 0, 0.2508], ["Cd", "2b", 0, 0, 0.5], ["Cd", "8g", 0, 0.5, 0.12]]}}, "values": {"formation_energy_eV_per_atom": -0.178, "energy_above_hull_meV_per_atom": 0, "cohesive_energy_eV_per_atom": 2.47, "band_gap_eV": 0.0, "states_at_fermi_level_per_eV_per_atom": 0.52, "unenhanced_sommerfeld_coefficient_mJ_per_K2_per_mol_of_atoms": 1.21, "density_g_per_cm3": 7.64, "volume_Å3_per_atom": 20.42, "magnetic_order": "antiferromagnetic", "kind_of_order_is_decided_in_this_method": false, "net_moment_μB_per_formula_unit": 0.0, "dimensions_of_bonding": 3, "is_polar": false, "nearest_neighbours_Å": {"Cd–Cd": 2.97, "Li–Cd": 2.97, "Zr–Cd": 3.09}, "neighbours": {"Li": "12 Cd (8 at 2.97 and 4 at 3.14 Å) [cuboctahedron]", "Zr": "8 Cd (4 at 3.09 and 4 at 3.13 Å) and 4 Zr at 3.14 Å [cuboctahedron]", "Cd1": "8 Cd at 2.97 Å and 4 Li at 3.14 Å [cuboctahedron]", "Cd2": "2 Li at 2.97 Å, 6 Cd (2 at 2.97 and 4 at 3.14 Å) and 4 Zr (2 at 3.09 and 2 at 3.13 Å) [cuboctahedron]"}, "lowest_mixture_of_other_formulas": [{"formula": "ZrCd2", "space_group": "I4/mmm", "share_of_atoms": 0.625, "formation_energy_eV_per_atom": -0.144, "structure_is_from": "Alexandria"}, {"formula": "Li3Cd4", "space_group": "C2/m", "share_of_atoms": 0.292, "formation_energy_eV_per_atom": -0.25, "structure_is_by_analogy": true}, {"formula": "ZrCd", "space_group": "P4/mmm", "share_of_atoms": 0.083, "formation_energy_eV_per_atom": -0.145, "structure_is_by_analogy": true}], "energy_above_that_mixture_meV_per_atom": -3}, "notes_on_the_results": {"notes": ["The formation energy is relative to bcc Li, ω-Zr (lower in r²SCAN than its usual form) and hcp Cd.", "The relaxed crystal is itself among the listed phases, one from Alexandria.", "The magnetic order is undecided, since the lowest states are too close to rank with confidence. DFT often gives a metal weak moments that the real one lacks, so this one's may not be real.", "In its magnetic order, a distortion shifts atoms by up to 0.01 Å, which is averaged out in the structure that is given."]}, "run_times": {"relaxation_and_ground_state": ["The learned potential PET-MAD, first guess at the structure, which DFT may not use (8 atoms): 12 s on 4 vCPUs (Intel Xeon).", "r²SCAN single point, 19 runs: from 4 s (8 atoms, 243 k-points, light settings) to 1.9 min (16 atoms, 144 k-points, spin-polarised, light settings) on 4 vCPUs, summing to 9.5 min.", "r²SCAN single point, 3 runs (16 atoms, spin-polarised): from 14 s (128 k-points, light settings) to 30 s (144 k-points, light settings) on 16 vCPUs, summing to 58 s.", "r²SCAN single point (16 atoms, 288 k-points, spin-polarised): 4 s on one H100 GPU.", "r²SCAN relaxation (8 atoms, 243 k-points, spin-polarised, 5 steps): 66 s on 4 vCPUs (Intel Xeon Platinum 8275CL).", "r²SCAN relaxation, 3 runs (16 atoms): from 4 s (288 k-points, 6 steps) to 6 s (288 k-points, spin-polarised, 5 steps) on one H100 GPU, summing to 15 s.", "r²SCAN relaxation (8 atoms, 576 k-points, 6 steps): 5 s on 16 vCPUs (AMD EPYC 9R45).", "r²SCAN single point with band energies (16 atoms, 288 k-points, bands at 225 k-points, spin-polarised): 2.0 min on 16 vCPUs (Intel Xeon).", "Together these used 92 vCPU-minutes and 19 s of an H100."]}}